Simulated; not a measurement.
{"formula": "C5H5ClCuN2O3", "space_group": "C2/c", "property": "lattice thermal conductivity", "of": {"temperature_K": 300}, "method": {"name": "the phonons' Boltzmann equation with three-phonon, four-phonon and isotope scattering but none by spins, and wave-like tunnelling between branches, on forces from r²SCAN+rVV10", "program": "The DFT code, phono3py 4.13 and FourPhonon 1.3, with our own scripts for the force constants", "known_error": "Our test against measurement left out runs that failed such a check."}, "notes": ["The forces are those of the antiferromagnetic state that was calculated, at 0 K. Heat that the spins carry is left out, and so is their scattering of phonons. That scattering would lower the lattice's part, above all where the spins are disordered. In our test at 300 K, MnF₂, MnO and MnTe, and NiO and Fe₂O₃ with a U, came out at 0.7 to 1.4 times their measured conductivities, but Cr₂O₃ at 3.4 times.", "Wavevectors q are in the reciprocal axes of the conventional cell.", "The remaining notes are on the crystal's structure and ground state.", "r²SCAN binds monovalent Cu in oxides too weakly against divalent Cu and the metal, by about 0.1 eV for each Cu atom in our test against measurement. So it makes Cu₂O unstable against CuO and Cu, though the real one is stable. r²SCAN binds monovalent Cu in halides too weakly against divalent Cu and the metal, by 0.3 to 0.5 eV for each Cu atom in our tests against measurement. So it makes the real CuCl, CuBr and CuI unstable, and halides with less Cu too stable.", "Without a U, the gap in r²SCAN+rVV10 of a compound with moments on an open d shell can be several times too narrow.", "r²SCAN+rVV10 can choose the wrong magnetic order, or give one to a crystal that really has none."], "caution": "Some of these results are doubtful; see the notes after them.", "values": {"conductivity_W_per_m_K": null}, "structure": {"cell": {"a": 17.973, "b": 6.124, "c": 13.295, "beta": 104.48}, "sites": [["Cu", "8f", 0.1168, 0.0653, 0.1432], ["C", "8f", 0.0838, 0.2027, 0.9203], ["C", "8f", 0.0896, 0.1714, 0.8193], ["C", "8f", 0.1373, 0.1355, 0.4642], ["C", "8f", 0.1395, 0.1718, 0.3619], ["C", "8f", 0.1691, 0.2921, 0.5509], ["O", "8f", 0.1624, 0.2289, 0.64], ["O", "8f", 0.2002, 0.4622, 0.5327], ["O", "8f", 0.2321, 0.2052, 0.1719], ["N", "8f", 0.1087, 0.0494, 0.9919], ["N", "8f", 0.1165, 0.0166, 0.2907], ["H", "8f", 0.0598, 0.35, 0.9444], ["H", "8f", 0.0738, 0.299, 0.7611], ["H", "8f", 0.1609, 0.3241, 0.3385], ["H", "8f", 0.227, 0.3404, 0.131], ["H", "8f", 0.2333, 0.2683, 0.76], ["Cl", "8f", 0.0377, 0.3508, 0.1321]], "relaxed_in": "r²SCAN+rVV10", "starting_structure": "a measured one from the Crystallography Open Database"}, "ground_state": {"method": "r²SCAN+rVV10", "program": "dft", "energy_above_hull_meV_per_atom": 198, "magnetic_order": "antiferromagnetic", "kind_of_order_is_decided_in_this_method": false}, "notes_on_the_results": {"notes": ["The conductivity isn't settled, since much of the heat would pass by tunnelling between modes, which this method overestimates in a crystal of weakly bound layers, chains or molecules.", "The solution itself came to 1.51 W/(m K), as a mean over directions. That and the figures below may be far off, and count as no values. The force constants were fitted to the forces in 70 randomly displaced supercells, with Born charges found by perturbation theory with PBEsol+U, on the crystal as relaxed in that, with a U of 7 eV on Cu.", "By direction, the solution came to 0.75 W/(m K) along a, 1.47 along b and 2.37 along c, and its principal values are 0.68, 1.47 and 2.38. The lowest lies 3° from the normal to b and c. The lowest isn't settled, since much of it is tunnelling between modes, which this method overestimates across weakly bound layers or chains. The middle principal value, 1.47, may be too high, since 70% of it is tunnelling between modes, which this method overestimates across weakly bound chains or molecules.", "The heat capacity is 1.86 MJ/(m³ K). In displacements as large as classical thermal motion's, the cubic forces are 13% of the harmonic ones. The strongest bonds set that figure, which says little of a loosely held atom. Over all the modes, most of which carry little heat, the phonons' widths are on average 7.3% of their frequencies, and would be 2.5% without four-phonon scattering. Four-phonon collisions make 37% of the scattering of those that carry the heat.", "Half of the heat is carried by phonons below 63 cm⁻¹, and nine tenths below 192, in a spectrum that reaches 3550 and whose widest gap runs from 1682 to 3149. Half is carried by free paths of over 6.3 nm, in modes that hold 1.4% of the heat capacity. Half is carried by phonons that are faster than 2.1 km/s, and half by those that live longer than 2.3 ps. These medians follow whichever modes still carry the heat, so more scattering can raise them.", "By frequency, in steps of 50 cm⁻¹ from zero, the shares of the heat are 45, 34, 6, 6, 1 and 7%, with 2% above 300. By branch, counted from the lowest at each wavevector, the first 6 carry 13, 19, 10, 3, 3 and 3%, and the other 198 together 49%.", "These are the 8 modes with the largest shares of the heat on this mesh of 90 wavevectors, each with its number of equivalent wavevectors, its frequency, speed and lifetime, and their joint share: branch 2 at q = (1/3, 0, −1/3), ×2, 19 cm⁻¹, 2.4 km/s, 17 ps, 3.1%; branch 2 at q = (1/3, 0, 0), ×2, 10 cm⁻¹, 1.5 km/s, 59 ps, 3.0%; branch 3 at q = (1/3, 0, 0), ×2, 20 cm⁻¹, 3.1 km/s, 12 ps, 2.5%; branch 8 at q = (1/3, 0, 1/3), ×2, 72 cm⁻¹, 6.5 km/s, 2.1 ps, 2.3%; branch 2 at q = (0, 0, 1/3), ×2, 20 cm⁻¹, 2.1 km/s, 15 ps, 2.3%; branch 7 at q = (0, 0, 1/3), ×2, 69 cm⁻¹, 7.3 km/s, 1.1 ps, 2.1%; branch 10 at q = (2/3, 1/5, −1/3), ×4, 77 cm⁻¹, 3.9 km/s, 2.5 ps, 1.9%; branch 3 at q = (0, 1/5, 0), ×2, 35 cm⁻¹, 3.1 km/s, 4.1 ps, 1.8%. The modes nearest Γ also stand for the longer waves that the mesh misses, so their shares, and those of the lowest frequencies, depend on the mesh. The four-phonon rates are sampled at random, so the lifetime and share of a mode that is scattered mostly that way can be far off.", "It would be 43% higher without four-phonon scattering, the same with one isotope of each element, and the same by relaxation times. Tunnelling between modes gives 55% of it, or 0.82 W/(m K), which is left out of the shares of the heat above. Our own correction for the longest sound waves, which phono3py's mesh samples poorly, gives 6% of the conductivity. In grains of 100 nm, whose walls scatter every phonon, it is 1.44 W/(m K), or 95% as much. That includes 0.83 W/(m K) of tunnelling, which was calculated again with the walls' scattering added to the modes' widths. Of the heat in those grains, tunnelling aside, half is carried below 69 cm⁻¹ and nine tenths below 222, and the lowest three branches carry 38%. Tunnelling isn't calculated again for the mean values without four-phonon scattering and with one isotope of each element, but is held at 0.82 W/(m K).", "By the fitted force constants, the lowest optical mode at Γ is 38 cm⁻¹, with 33% of its kinetic energy on Cu, 21% on O, 19% on C, 14% on Cl and 11% on N; and the lowest mode of the waves that double the cell, at the zone-boundary point q = (1, 0, 0), is 18 cm⁻¹, moving the atoms mostly along b, with 27% of its kinetic energy on Cu, 26% on C, 19% on O, 15% on Cl and 12% on N. Under 40 cm⁻¹ the fit can be off by tens of cm⁻¹, and can hide a weak instability. A mode can be low because its atoms are heavy, so these shares needn't show which atom is held most loosely.", "At 300 K its phonons are strongly damped. Heat then also shifts their frequencies, which is left out, and can change the value by a third or more. The widths and the four-phonon share may be too high, and the conductivity too low, since the crystal has stiff bonds, with phonons up to 3550 cm⁻¹, and where such bonds swing, as in a molecular ion, this method can overstate four-phonon scattering. Hydrogen's zero-point motion is large, and its effect on the force constants is left out. In our test, r²SCAN gave LiH 1.5 times its measured conductivity, and NaH 3 times a pressed pellet's.", "In its harmonic spectrum, by frozen waves, a mode at Γ or on the zone's boundary is too soft, beside the calculation's noise, to be sure of its frequency or that it's real.", "The remaining notes are on the crystal's structure and ground state.", "Its volume ends 6% smaller than in the measured structure from which it began. The calculation leaves out thermal and zero-point expansion.", "The magnetic order is undecided, since the lowest states are too close to rank with confidence.", "The gap depends on the order: in r²SCAN+rVV10 and on the same k-points, another state, with a net moment of 0.5 μB per formula unit, has a gap that is 0.06 eV narrower."]}, "run_times": {"this_property": ["Drawing of randomly displaced supercells: 16 s on 4 vCPUs (AMD EPYC).", "r²SCAN+rVV10 single point, 74 runs (spin-polarised): from 28 s (204 atoms, 4 k-points) to 9.9 min (340 atoms, 2×2×2 k-mesh) on 16 vCPUs, summing to 2.0 h.", "PBEsol+U single point, 2 runs (68 atoms, 16 k-points, spin-polarised): 13 to 15 s each on 16 vCPUs (AMD EPYC).", "PBEsol+U search for the lowest filling of the orbitals (68 atoms, 9 k-points, spin-polarised, light settings): 26 s on 16 vCPUs (AMD EPYC).", "PBEsol+U relaxation, 2 runs (68 atoms, spin-polarised): 40 s (60 k-points, 2 steps) and 64 s (16 k-points, 10 steps) on 16 vCPUs (AMD EPYC).", "PBEsol+U single point with band energies, 2 runs (68 atoms, 60 k-points, spin-polarised): 49 s (bands at 29 k-points) and 71 s (bands at 51 k-points) on 16 vCPUs (AMD EPYC).", "PBEsol+U DFPT permittivity and Born charges with their ground state (68 atoms, 24 k-points, further k-points of its own for the field's response, spin-polarised): 3.2 min on 16 vCPUs (AMD EPYC).", "phono3py and FourPhonon, phonon Boltzmann transport with three-phonon scattering and randomly sampled four-phonon processes, after a fit of force constants to given forces (68 atoms, 90 three-phonon q-points): 47 min on 32 vCPUs (Intel Xeon).", "Together these used 58 vCPU-hours."]}}